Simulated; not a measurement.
{"formula": "K3Sc2PuS6", "space_group": "C2/m", "property": "relaxed structure and formation energy", "method": {"name": "r²SCAN", "program": "dft", "known_error": "On compounds of Pa to Cm in our tests, with or without rVV10, it missed over 50 measured formation enthalpies by 0.07 to 0.08 eV per atom and 147 volumes by 2.2% on average."}, "notes": ["A learned potential took the relaxation's first steps, and DFT finished it. No distortion of lower symmetry was looked for, except any that an order of spins or orbitals brings, so the crystal may be unstable against one.", "The hull is built from a list of measured and predicted phases of these elements, in the same method. Most of those were relaxed by a learned potential and then loosely by DFT, which in a few left the potential's cell as it was.", "In our tests the cohesive energies of 22 transition metals missed by 0.4 eV per atom on average, and a compound carries its elements' errors in proportion.", "In our tests the cohesive energies of Th to Cm missed by up to 1 eV per atom.", "The density takes Pu's mass number as 244.", "A label such as K1 counts that element's sites, in the structure's order.", "The formation energy is relative to bcc K, hcp Sc (ferromagnetic in r²SCAN, unlike the real metal; the moments lower that metal by about 40 meV per Sc atom), distorted δ-Pu (not its usual form, antiferromagnetic in r²SCAN, unlike the real metal) and orthorhombic S₈.", "Our list of phases has no other structure of this formula, so none was compared.", "A partly filled 5f shell has several states in r²SCAN, and a calculation can end in one that is up to 0.1 eV per atom above the lowest, with another gap and another ranking of the magnetic orders.", "The moments on plutonium are the spins alone, without the orbital moment, which opposes the spin and is usually as large or larger. The real moments on plutonium, and their order, may be quite different, or they may vanish. With five 5f electrons plutonium's real moment is about 1 μB at most, and with six it is zero, so a larger spin here doesn't mean a larger real moment.", "Plutonium has no stable isotope, so this crystal is radioactive.", "r²SCAN can choose the wrong magnetic order, or give one to a crystal that really has none."], "caution": "Some of these results are doubtful; see the notes after them.", "values": {"formation_energy_eV_per_atom": -2.007, "energy_above_hull_meV_per_atom": 12, "cohesive_energy_eV_per_atom": 4.64, "band_gap_eV": 1.01, "gap_is_direct": false, "least_direct_gap_eV": 1.02, "density_g_per_cm3": 3.64, "volume_Å3_per_atom": 24.46, "magnetic_order": "antiferromagnetic", "kind_of_order_is_decided_in_this_method": false, "net_moment_μB_per_formula_unit": 0.0, "dimensions_of_bonding": 3, "is_polar": false, "nearest_neighbours_Å": {"Sc–S": 2.63, "Pu–S": 2.78, "K–S": 3.09}, "neighbours": {"K1": "6 S (2 at 3.09 and 4 at 3.22 Å) [KS₆ octahedron, angles 75 to 105°]", "K2": "6 S (2 at 3.10, 2 at 3.20 and 2 at 3.21 Å) [KS₆ octahedron, angles 75 to 105°]", "Sc": "6 S (2 at 2.63 and 4 at 2.64 Å) [ScS₆ octahedron, angles 83 to 94°]", "Pu": "6 S (2 at 2.78 and 4 at 2.79 Å) [PuS₆ octahedron, angles 83 to 97°]", "S1": "2 Sc at 2.64 Å, 1 Pu at 2.78 Å and 3 K (1 at 3.09 and 2 at 3.20 Å)", "S2": "2 Sc at 2.63 and 2.64 Å, 1 Pu at 2.79 Å and 3 K (1 at 3.10, 1 at 3.21 and 1 at 3.22 Å)"}, "shortest_distances_of_other_pairs_Å": {"K–K": 3.89, "Sc–Sc": 3.93, "Sc–Pu": 3.94}, "lowest_mixture_of_other_formulas": [{"formula": "KScS2", "space_group": "R-3m", "share_of_atoms": 0.667, "formation_energy_eV_per_atom": -2.033}, {"formula": "KPuS2", "space_group": "R-3m", "share_of_atoms": 0.333, "formation_energy_eV_per_atom": -1.993, "structure_is_by_analogy": true}], "energy_above_that_mixture_meV_per_atom": 12}, "structure": {"cell": {"a": 6.81, "b": 11.857, "c": 7.62, "beta": 107.47}, "sites": [["K", "2a", 0, 0, 0], ["K", "4g", 0, 0.3361, 0], ["Sc", "4h", 0, 0.1671, 0.5], ["Pu", "2d", 0, 0.5, 0.5], ["S", "4i", 0.2149, 0, 0.6958], ["S", "8j", 0.2405, 0.3243, 0.6964]], "relaxed_in": "r²SCAN", "before_relaxation": {"source": "a calculated one from the Alexandria database", "space_group": "C2/m", "cell": {"a": 6.829, "b": 11.829, "c": 7.654, "beta": 107.33}, "sites": [["K", "2a", 0, 0, 0], ["K", "4g", 0, 0.3349, 0], ["Sc", "4h", 0, 0.1668, 0.5], ["Pu", "2d", 0, 0.5, 0.5], ["S", "4i", 0.2171, 0, 0.6947], ["S", "8j", 0.2389, 0.3261, 0.6949]]}}, "notes_on_the_results": {"notes": ["The lowest orders that were compared lie within 1 meV per magnetic atom of each other, so in this method the crystal would order only below about 10 K, if at all, unless other pairs of spins couple more strongly.", "Through its 6 S, Sc shares edges with 3 Sc and 3 Pu. Through its 6 S, Pu shares edges with 6 Sc. That count leaves out K.", "The magnetic order is undecided, since the lowest states are too close to rank with confidence.", "The gap depends on the order: in r²SCAN and on the same k-points, another state, with a net moment of 5.0 μB per formula unit, has a gap that is 0.06 eV narrower.", "Its gap is called direct or indirect in the zone of the magnetic cell, which is twice as large as the crystal's primitive cell and folds its bands. r²SCAN puts the filled 5f levels of plutonium too high and the empty ones too low, so the real gap may be much wider than r²SCAN's.", "Its bands and formation energy have no values with spin–orbit coupling, since the further runs for that didn't find the crystal's gap again, even without the coupling. In r²SCAN their gaps are 0.82 eV with it and 0.94 eV without it, on their own k-mesh."]}, "run_times": {"relaxation_and_ground_state": ["The learned potential PET-OMat, first guess at the structure, which DFT may not use (12 atoms): 7 s on 4 vCPUs (AMD EPYC).", "r²SCAN single point (12 atoms, 40 k-points, spin-polarised): 70 s on 4 vCPUs (Intel Xeon).", "r²SCAN single point, 13 runs (spin-polarised): from 6 s (12 atoms, 80 k-points, light settings) to 64 s (12 atoms, 180 k-points) on 16 vCPUs, summing to 6.8 min.", "r²SCAN relaxation (12 atoms, 80 k-points, spin-polarised, 6 steps): 1.8 min on 16 vCPUs (Intel Xeon).", "r²SCAN single point with band energies, 3 runs (24 atoms, spin-polarised): from 13 s (12 k-points, bands at 12 k-points) to 2.1 min (80 k-points, bands at 36 k-points) on 16 vCPUs, summing to 3.9 min.", "r²SCAN+SOC single point with band energies, 2 runs (24 atoms, 12 k-points): 6.3 min (bands at 12 k-points) and 32 min (with a search for the band edges over many further k-points) on 16 vCPUs (Intel Xeon).", "Together these used 14 vCPU-hours."]}}